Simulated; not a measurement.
{"material": "amorphous Ta₀.₇Zr₀.₃O₂.₃₅ on GaN", "family": "amorphous insulators on GaN and silicon carbide", "design": {"channel": "GaN", "host": "Ta", "guest": "Zr", "share": 0.3, "nitrogen": 0}, "what": "one cell of amorphous Ta₀.₇Zr₀.₃O₂.₃₅", "formula": "Ta20Zr9O68", "method": "Quenched from the melt with the learned potential PET-MAD, which also gave the vibrations, and relaxed with its cell in r²SCAN (our DFT code). The gap with vibrations is from one snapshot, so its difference from the gap at rest is noisy. A gap is at Γ. It passes over one filled level for every 20 anions, and up to as many empty ones that are spread over fewer than ten atoms. The optical permittivity is from r²SCAN in VASP.", "check_against_measurements": {"summary": "Barriers for holes were compared with 18 photoemission values from three groups, mostly of simple oxides on GaN. A change of insulator within one group's values was 0.63 eV off, against 1.03 eV for predicting no change, but among the metal oxides alone it was hardly better than predicting no change. Barriers for electrons failed the same check (1.6 eV off, no better than no change), and oxynitrides, the interface's own dipole and the other properties are unchecked.", "properties": {"barrier for holes": {"bar": "missed, with an error in a change of 0.63 eV, where 0.5 was allowed and predicting no change gives 1.03", "least_change_taken_as_resolved": "0.65 eV"}}, "failed": {"barrier for electrons": "an error in a change of 1.63 eV, against a bar of 0.50 and 1.60 for predicting no change"}}, "known_limit": "Against 12 measured cases on GaN and SiC, ten of this method's conduction edges were within about 0.8 eV, as often high as low. MgO's was about 3 eV too low, and that of an oxide of Al and Ti 1.5 eV too high. So a change in the barrier for electrons between insulators was no better than predicting none.", "caveats": ["By our own rule, a cell is partly crystallised if its cations' strongest Bragg peak is over half a perfect crystal's. Glassy ones have 0.15 to 0.4 of it, and some lie between.", "The hybrid's gaps of these glasses can miss those of real films by about 2 eV either way. Silica's is 9.9 eV against a measured 8.9 (Afanas'ev and Stesmans, 2000), and MgO's barriers on GaN are 2.3 eV for holes and 0.1 for electrons, against a measured 1.2 and 2.8 (Supardan and colleagues, 2019)."], "quench_ps": 14.1, "partly_crystallised": false, "density_g_cm3": 6.61, "optical_permittivity_zz": 4.074, "gap_ev": {"r2scan": 4.057, "hse06": 5.143, "dielectric_dependent_pbe0": 5.871, "dielectric_dependent_pbe0_with_vibrations": 5.22}, "cations": {"Ta": {"anions_around": 5.45, "median_bond_angstrom": 1.965}, "Zr": {"anions_around": 6.444, "median_bond_angstrom": 2.114}}, "largest_force_left_ev_angstrom": 0.024, "structure_from_learned_potential": {"lattice_angstrom": [[11.245, 0.0, 0.0], [0.0, 11.245, 0.0], [0.0, 0.0, 11.245]], "sites_fractional": [["O", 0.5387, 0.7816, 0.0787], ["O", 0.8114, 0.9177, 0.4337], ["O", 0.0282, 0.4807, 0.2953], ["O", 0.1989, 0.154, 0.8833], ["Ta", 0.4215, 0.4183, 0.2459], ["O", 0.4162, 0.0296, 0.2858], ["O", 0.9862, 0.0592, 0.4864], ["Ta", 0.0243, 0.3423, 0.3818], ["Ta", 0.2388, 0.6723, 0.1964], ["O", 0.1154, 0.9376, 0.9843], ["O", 0.9033, 0.5758, 0.8074], ["Ta", 0.2576, 0.8743, 0.9155], ["O", 0.7144, 0.883, 0.9373], ["O", 0.2267, 0.1284, 0.6129], ["O", 0.4977, 0.3454, 0.5698], ["Ta", 0.686, 0.8471, 0.6073], ["O", 0.7456, 0.6457, 0.2545], ["O", 0.6994, 0.3682, 0.9243], ["Ta", 0.7241, 0.3258, 0.2454], ["O", 0.2898, 0.3628, 0.9235], ["O", 0.6976, 0.3658, 0.407], ["O", 0.0597, 0.2914, 0.7348], ["Zr", 0.3252, 0.2606, 0.5158], ["O", 0.1943, 0.9444, 0.4642], ["Zr", 0.8748, 0.9436, 0.8528], ["Ta", 0.2701, 0.5204, 0.9092], ["O", 0.7321, 0.0992, 0.91], ["O", 0.8274, 0.432, 0.1856], ["Ta", 0.6258, 0.2244, 0.8815], ["O", 0.6608, 0.1001, 0.3606], ["O", 0.82, 0.8853, 0.6917], ["O", 0.43, 0.6169, 0.5323], ["O", 0.7877, 0.1848, 0.5512], ["Ta", 0.1424, 0.7005, 0.5271], ["Ta", 0.1209, 0.1396, 0.7452], ["Zr", 0.3069, 0.1943, 0.0191], ["O", 0.3116, 0.5724, 0.059], ["O", 0.337, 0.0057, 0.0222], ["Ta", 0.7272, 0.0301, 0.0791], ["O", 0.6192, 0.9878, 0.5667], ["O", 0.8149, 0.4051, 0.6905], ["Zr", 0.9149, 0.5962, 0.2051], ["Zr", 0.9937, 0.4503, 0.6992], ["Ta", 0.8398, 0.097, 0.4233], ["Zr", 0.0277, 0.908, 0.3808], ["O", 0.9045, 0.0133, 0.0269], ["O", 0.576, 0.859, 0.3185], ["O", 0.9416, 0.03, 0.2643], ["O", 0.3734, 0.7604, 0.2842], ["O", 0.098, 0.5674, 0.6127], ["O", 0.014, 0.796, 0.5338], ["O", 0.6627, 0.7324, 0.4729], ["O", 0.2921, 0.5293, 0.2718], ["O", 0.2615, 0.7771, 0.6112], ["O", 0.6077, 0.4934, 0.6923], ["Zr", 0.6853, 0.3302, 0.584], ["Ta", 0.4395, 0.492, 0.6415], ["O", 0.1597, 0.7, 0.3586], ["O", 0.3861, 0.5542, 0.7911], ["Zr", 0.4276, 0.9048, 0.152], ["O", 0.4765, 0.2038, 0.9422], ["O", 0.2946, 0.4036, 0.6204], ["O", 0.8831, 0.6114, 0.0308], ["O", 0.1008, 0.5083, 0.8694], ["O", 0.9865, 0.0492, 0.7657], ["O", 0.6173, 0.2251, 0.7219], ["O", 0.5796, 0.3804, 0.1838], ["O", 0.5994, 0.7872, 0.731], ["O", 0.0846, 0.6524, 0.1121], ["O", 0.9727, 0.3916, 0.5241], ["O", 0.1865, 0.7149, 0.8944], ["O", 0.8907, 0.2446, 0.3325], ["O", 0.2437, 0.952, 0.7555], ["O", 0.4197, 0.8281, 0.8791], ["O", 0.1288, 0.9103, 0.2286], ["O", 0.5141, 0.5715, 0.317], ["Ta", 0.5248, 0.0123, 0.4091], ["Ta", 0.4923, 0.7092, 0.398], ["O", 0.1451, 0.1524, 0.12], ["O", 0.6282, 0.6244, 0.9097], ["O", 0.3448, 0.3177, 0.1427], ["Ta", 0.0144, 0.6513, 0.9337], ["O", 0.2878, 0.7977, 0.0865], ["Ta", 0.7553, 0.7993, 0.312], ["Ta", 0.579, 0.7816, 0.9187], ["O", 0.5668, 0.0154, 0.0918], ["Ta", 0.0532, 0.0177, 0.1251], ["O", 0.7423, 0.1826, 0.1476], ["O", 0.4349, 0.8683, 0.4983], ["O", 0.7596, 0.8965, 0.1794], ["O", 0.962, 0.7942, 0.8762], ["Ta", 0.3007, 0.949, 0.5823], ["O", 0.9271, 0.7628, 0.3003], ["O", 0.4131, 0.0901, 0.5193], ["O", 0.1743, 0.2809, 0.4123], ["Zr", 0.7323, 0.5107, 0.8272], ["O", 0.4131, 0.3155, 0.3689]]}, "structure_after_r2scan": {"lattice_angstrom": [[11.231, -0.096, -0.091], [-0.096, 11.16, -0.25], [-0.091, -0.25, 11.087]], "sites_fractional": [["O", 0.5283, 0.7783, 0.0589], ["O", 0.8207, 0.909, 0.4309], ["O", 0.0292, 0.4764, 0.2792], ["O", 0.1747, 0.1744, 0.8915], ["Ta", 0.406, 0.4298, 0.2527], ["O", 0.4203, 0.0348, 0.2815], ["O", 0.998, 0.05, 0.5089], ["Ta", 0.0118, 0.3562, 0.3871], ["Ta", 0.2227, 0.6893, 0.184], ["O", 0.1058, 0.9397, 0.9669], ["O", 0.9204, 0.5884, 0.7833], ["Ta", 0.2551, 0.8764, 0.9001], ["O", 0.7078, 0.8887, 0.9299], ["O", 0.238, 0.1332, 0.6168], ["O", 0.4992, 0.3534, 0.5801], ["Ta", 0.6966, 0.8428, 0.5974], ["O", 0.7363, 0.6512, 0.2017], ["O", 0.6824, 0.3753, 0.9423], ["Ta", 0.7061, 0.305, 0.2759], ["O", 0.3231, 0.3532, 0.9119], ["O", 0.6935, 0.3604, 0.4369], ["O", 0.0656, 0.2807, 0.6993], ["Zr", 0.3206, 0.2825, 0.5428], ["O", 0.1998, 0.9464, 0.4524], ["Zr", 0.8836, 0.935, 0.8626], ["Ta", 0.2839, 0.5032, 0.8816], ["O", 0.7368, 0.1044, 0.9132], ["O", 0.8076, 0.4221, 0.2246], ["Ta", 0.6231, 0.2242, 0.8942], ["O", 0.6604, 0.1228, 0.3636], ["O", 0.827, 0.8662, 0.6979], ["O", 0.4434, 0.6237, 0.5293], ["O", 0.7996, 0.1802, 0.5692], ["Ta", 0.1514, 0.6999, 0.5323], ["Ta", 0.1161, 0.131, 0.7429], ["Zr", 0.3049, 0.1943, 0.0184], ["O", 0.2792, 0.575, 0.0318], ["O", 0.332, 0.0055, 0.0139], ["Ta", 0.7253, 0.0294, 0.0763], ["O", 0.6368, 0.9865, 0.5576], ["O", 0.8277, 0.3825, 0.7287], ["Zr", 0.9019, 0.5731, 0.1871], ["Zr", 0.0001, 0.4446, 0.688], ["Ta", 0.8569, 0.0884, 0.4427], ["Zr", 0.0297, 0.8827, 0.3794], ["O", 0.9057, 0.0168, 0.0379], ["O", 0.5759, 0.861, 0.3114], ["O", 0.9647, 0.017, 0.2771], ["O", 0.3656, 0.7724, 0.2752], ["O", 0.1167, 0.558, 0.6025], ["O", 0.0224, 0.7939, 0.5454], ["O", 0.6645, 0.7278, 0.4553], ["O", 0.2831, 0.5498, 0.2526], ["O", 0.2722, 0.7899, 0.6117], ["O", 0.6335, 0.4986, 0.6968], ["Zr", 0.6906, 0.3237, 0.6103], ["Ta", 0.4685, 0.5113, 0.6511], ["O", 0.154, 0.7086, 0.3616], ["O", 0.4207, 0.5783, 0.8056], ["Zr", 0.4261, 0.905, 0.1443], ["O", 0.4793, 0.1916, 0.9613], ["O", 0.3122, 0.4236, 0.665], ["O", 0.8892, 0.5425, 0.0028], ["O", 0.1123, 0.4938, 0.8496], ["O", 0.9763, 0.0494, 0.7698], ["O", 0.6035, 0.2197, 0.7315], ["O", 0.5612, 0.3566, 0.2167], ["O", 0.5961, 0.7866, 0.7113], ["O", 0.0667, 0.6489, 0.1022], ["O", 0.9349, 0.4281, 0.5135], ["O", 0.1668, 0.7246, 0.8659], ["O", 0.8939, 0.2323, 0.3474], ["O", 0.23, 0.9684, 0.7503], ["O", 0.4136, 0.8346, 0.857], ["O", 0.1244, 0.8702, 0.2116], ["O", 0.5069, 0.5837, 0.2979], ["Ta", 0.5289, 0.0248, 0.4085], ["Ta", 0.4863, 0.7202, 0.3914], ["O", 0.1571, 0.1337, 0.1342], ["O", 0.6526, 0.6368, 0.8998], ["O", 0.3274, 0.323, 0.1469], ["Ta", 0.0231, 0.6422, 0.9229], ["O", 0.2843, 0.7968, 0.0656], ["Ta", 0.7508, 0.79, 0.297], ["Ta", 0.5757, 0.7812, 0.8999], ["O", 0.5656, 0.0108, 0.0923], ["Ta", 0.0588, 0.0028, 0.1262], ["O", 0.7403, 0.1826, 0.1489], ["O", 0.4384, 0.8812, 0.4923], ["O", 0.7651, 0.9044, 0.1829], ["O", 0.9357, 0.7796, 0.9244], ["Ta", 0.3034, 0.9623, 0.5752], ["O", 0.9184, 0.7378, 0.3023], ["O", 0.4212, 0.1066, 0.5171], ["O", 0.1542, 0.3079, 0.4518], ["Zr", 0.7628, 0.5085, 0.8567], ["O", 0.3737, 0.3588, 0.3907]]}, "run_times": ["r²SCAN and HSE06 on the channel's crystal in our DFT code (4 atoms): 11 s on 16 vCPUs (Intel Xeon).", "melt, quench and vibrations of the glass with PET-MAD, 6 runs (97 atoms): 1,960 to 2,048 s each on 4 vCPUs (AMD EPYC).", "r²SCAN relaxation of the glass in our DFT code, 6 runs (97 atoms): 258 to 1,275 s each on 16 vCPUs (AMD EPYC, Intel Xeon).", "levels of the glass in our DFT code, once with HSE06 and twice with dielectric-dependent PBE0, 6 runs (97 atoms): 197 to 772 s each on 16 vCPUs (AMD EPYC, Intel Xeon).", "melt and quench of the insulator on the channel with PET-MAD, 10 runs (281 atoms): 1,054 to 2,757 s each on 16 vCPUs (AMD EPYC, Intel Xeon).", "r²SCAN relaxation of the stack in our DFT code, 10 runs (371 atoms): 693 to 1,557 s each on 16 vCPUs (Intel Xeon)."]}